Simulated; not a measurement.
{"formula": "Zr5PdSb3", "space_group": "P6_3/mcm", "property": "plasma frequency and Fermi velocity", "method": {"name": "r²SCAN", "program": "The DFT code and BoltzTraP2 26.3.1", "known_error": "In our tests on 28 metals, its plasma frequencies missed the measured ones by 13% in the median and were mostly too high, most of all in the magnets Fe and FeSn, at 1.7 and 2.6 times the measured."}, "notes": ["BoltzTraP2 interpolated the bands from 324 irreducible k-points. The sums over the Fermi surface are at 300 K, without spin–orbit coupling. The plasma frequency is Drude's, unscreened. All electrons are taken to have one mean free path λ, which isn't calculated. Correlations that make electrons heavier are left out."], "values": {"plasma_frequency_eV": 2.76, "rms_fermi_velocity_1e5_m_per_s": 3.23, "resistivity_times_mean_free_path_1e-16_ohm_m2": 23.3, "lowest_plasma_frequency_eV": 1.91, "highest_plasma_frequency_eV": 3.96, "resistivity_times_mean_free_path_along_best_axis_1e-16_ohm_m2": 11.8, "resistivity_times_mean_free_path_along_worst_axis_1e-16_ohm_m2": 45.0}, "structure": {"cell": {"a": 8.698, "c": 5.822}, "sites": [["Zr", "4d", "1/3", "2/3", 0], ["Zr", "6g", 0.2713, 0, 0.25], ["Pd", "2b", 0, 0, 0], ["Sb", "6g", 0.6166, 0, 0.25]], "relaxed_in": "r²SCAN", "starting_structure": "a calculated one from the Open Quantum Materials Database"}, "ground_state": {"method": "r²SCAN", "program": "dft", "energy_above_hull_meV_per_atom": 0, "magnetic_order": "none"}, "notes_on_the_results": {"notes": ["The plasma frequency is 1.91 eV in the ab plane and 3.96 along c, with a root mean square of 2.76. On their own k-mesh, these sums have 0.59 states per eV and atom at the Fermi level.", "The resistivity times λ is 45.0 × 10⁻¹⁶ Ω m² in the ab plane and 11.8 along c, with a harmonic mean of 23.3."]}, "run_times": {"this_property": ["r²SCAN single point with band energies, 7 runs (18 atoms, 175 k-points): from 11 s (bands at 30 k-points) to 50 s (bands at 320 k-points) on 16 vCPUs (AMD EPYC), summing to 4.0 min.", "BoltzTraP2, band interpolation and Boltzmann transport, 4 runs (18 atoms, 10 bands): from 3 s (30 irreducible k-points) to 5 s (324 irreducible k-points) on 4 vCPUs (AMD EPYC), summing to 15 s.", "Together these used 65 vCPU-minutes."]}}